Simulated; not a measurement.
{"formula": "KGdS2", "space_group": "R-3m", "property": "magnetic ordering temperature, exchange couplings and magnons", "method": {"name": "r²SCAN+rVV10 fit to collinear orders' energies, with a classical Monte Carlo", "program": "The DFT code and UppASD 6.0.2", "known_error": "Our tests had too few crystals with such spins to give its error."}, "notes": ["These values belong to the calculated collinear order, which may well not be the real one, and another order would have others.", "The couplings are from the energies of collinear orders, with the relaxed crystal held. 14 runs were made, in cells of up to 16 atoms. The k-meshes have 24 to 64 points.", "The model leaves out anisotropy, which can hold a collinear order against a small gain.", "The Curie–Weiss temperature is much rougher than an ordering temperature, and can have the wrong sign where couplings compete.", "A coupling's neighbours are the number of such pairs that an atom of its first site has, on average.", "With the same couplings, quantum spins S would have mean-field and Curie–Weiss temperatures (S + 1)/S times as large as these classical ones.", "The model leaves out the spins' dipolar energy, which matters where they order at a few kelvin.", "The remaining notes are on the crystal's structure and ground state.", "The gap in r²SCAN+rVV10 is typically 20 to 30% too narrow, by our tests.", "r²SCAN+rVV10 can choose the wrong magnetic order, or give one to a crystal that really has none."], "caution": "Some of these results are doubtful; see the notes after them.", "structure": {"cell": {"a": 4.07, "c": 21.799}, "sites": [["K", "3a", 0, 0, 0], ["Gd", "3b", 0, 0, 0.5], ["S", "6c", 0, 0, 0.2353]], "relaxed_in": "r²SCAN+rVV10", "starting_structure": "a measured one from the Crystallography Open Database"}, "values": {"neel_temperature_K": null, "mean_field_temperature_K": null, "curie_weiss_temperature_K": -11, "model_keeps_the_order": false, "magnon_bandwidth_meV": null, "mean_spins_with_what_they_induce_μB": {"Gd": 7.0}, "chief_couplings": [{"pair": "Gd–Gd", "distance_Å": 4.07, "neighbours": 6, "spins": "67% opposed", "J_meV": -0.46}, {"pair": "Gd–Gd", "distance_Å": 7.05, "neighbours": 6, "spins": "67% opposed", "J_meV": -0.01}, {"pair": "Gd–Gd", "distance_Å": 7.64, "neighbours": 6, "spins": "67% opposed", "J_meV": 0.0}, {"pair": "Gd–Gd", "distance_Å": 8.14, "neighbours": 6, "spins": "parallel", "J_meV": -0.01}]}, "ground_state": {"method": "r²SCAN+rVV10", "program": "dft", "energy_above_hull_meV_per_atom": 0, "magnetic_order": "antiferromagnetic"}, "notes_on_the_results": {"notes": ["They are fitted to E = −Σ J e·e over pairs of unit vectors, so a positive J favours parallel spins. There are 4 couplings, out to 8.1 Å, which take in those of longer bonds. The fit misses the energies by 0.01 meV per spin, where those energies span 1.9 meV per spin.", "All of one atom's couplings add up to: Gd +0.88 meV. In such a sum each counts as positive where it favours this order. In the model, parallel spins lie 1.9 meV per spin above this order, with the structure held.", "Cooled in UppASD, the model ends in a spiral or canted state, 0.24 meV per spin below this order. That gain is 35.6% of the cooled state's energy. In that state the Gd–Gd pairs at 4.07 Å that are parallel in this order have a mean cosine of −0.50, and the Gd–Gd pairs at 4.07 Å that are opposed in this order have a mean cosine of −0.50.", "In a classical Monte Carlo (UppASD) the cooled state orders at 1.6 K, against 5.3 K in mean field. Since that state isn't the collinear order that was calculated, neither of its temperatures is given as a value. In one direction its order has next to no stiffness, since its layers or chains are hardly coupled or since couplings cancel, and a lone layer or chain of such spins never quite orders. So the Monte Carlo's figure is only an estimate: the temperature at which the order spreads across the finite sample that was simulated, or across one of its layers. Whether and where the real crystal orders would depend on its anisotropy and on quantum fluctuations, which are left out.", "The remaining notes are on the crystal's structure and ground state.", "An estimate puts this formula's other structure higher. It rests on a stored DFT result in the DFT code's r²SCAN, shifted by a fit to the scale of the DFT code's r²SCAN+rVV10. Only the shift depends on a structure that a learned potential relaxed."]}, "run_times": {"this_property": ["r²SCAN+rVV10 single point, 12 runs (spin-polarised): from 7 s (8 atoms, 64 k-points) to 18 s (16 atoms, 24 k-points) on 4 vCPUs (AMD EPYC), summing to 2.1 min.", "r²SCAN+rVV10 single point, 2 runs (16 atoms, 30 k-points, spin-polarised): 8 to 9 s each on 16 vCPUs (AMD EPYC).", "UppASD, classical Heisenberg Monte Carlo temperature scan with the model's ground state (2 spins and 24 couplings per cell, supercells of some thousands of spins): 70 s on 16 vCPUs (AMD EPYC).", "Together these used 32 vCPU-minutes."]}}